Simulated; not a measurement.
{"material": "Ti₃Pt₅ on AlGaAs₂(001)", "family": "metallic compounds on III–V and II–VI semiconductors", "design": {"semiconductor": "AlGaAs2", "face": "(001)", "contact": "Ti3Pt5"}, "name": "Ti₃Pt₅ on AlGaAs₂(001)", "semiconductor": "AlGaAs2", "semiconductor_face": "(001)", "contact": "Ti3Pt5", "contact_structure": "relaxed from COD 1522192", "contact_space_group": "Ibam", "spin": "none, so any magnetic order is left out", "terminating_element": null, "segregated_element": null, "method": "Periodic cells of alternating semiconductor and contact, each with two interfaces and its own orientation of the contact, which takes the strain. The learned potential PET-MAD chose each cell's endings and arrangement. Our DFT code then relaxed all but the semiconductor's middle in r²SCAN (PAW, 480 eV). A barrier joins r²SCAN's Fermi level to the bulk's HSE06 band edges through the electrostatic potential in that middle, with spin–orbit coupling in the valence edge. It and the interface energy are means of the cell's two interfaces. The interface energy is against the bulk semiconductor and the strained contact, whose strain energy is the learned potential's, at the chemical potentials given, which are in the middle of any range that is left free, and against the pure element for any added atoms. That with no reservoir has each cell at the potentials that favour it least, of those that the two crystals allow with the difference between the two mixed elements held as given. A relaxation has settled once its forces are under 0.12 eV/Å and the next step promises under 0.03 eV, or once they are under 0.35 eV/Å and two steps have gained under 0.03 eV.", "check_against_measurements": {"summary": "This method failed its comparison with measurements on such contacts. Against 47 published barriers of cleanly laid contacts on III–V crystals, nearly all pure metals and two on an antimony-covered face, it was 0.30 eV off (root mean square), and 0.19 eV too low on average. The difference between two contacts on one crystal was 0.22 eV off, which is worse than the 0.17 eV of predicting none, though the difference between two semiconductors under one metal did beat that. These compounds, the ordered alloys and interface energies are unchecked. So these values are this method's, and aren't known to be a real contact's.", "properties": {}}, "notes": ["arsenic's chemical potential is against its layers as r²SCAN relaxed them, which lie much further apart than in grey arsenic", "every interface is clean and at 0 K; the search lets the outer 3 to 4 Å of each crystal mix, which for a reactive metal can take up most or all of the contact, as that may be only 11 Å thick", "the search is short and can miss the lowest arrangement, and the barriers have no image lowering or band bending", "the k-mesh is shifted to leave out the zone's centre, so states at a band's very edge aren't sampled; a negative barrier means that the Fermi level lies in the band, and its size is rough", "VASP supplied the band edges' small steps from the k-mesh to the true extrema, and the spin–orbit shift", "the two mixed elements' chemical potentials differ as the energies of formation of AlAs and GaAs do, or as nearly as the contact allows", "AlGaAs₂ is an ordered crystal, which stands for the alloy with equal parts", "a parent compound's calculated gap is 0.2 to 0.4 eV too narrow, so this crystal's is probably narrower than the real alloy's"], "caution": "Some of these results are doubtful; see the notes after them.", "electron_barrier_eV": 0.55, "hole_barrier_eV": 1.19, "hse06_band_gap_eV": 1.74, "interface_energy_J_per_m2": 0.94, "interface_energy_with_no_reservoir_J_per_m2": 1.38, "values_are": "means over the cells", "cells_without_a_result": 0, "barrier_standard_error_eV": 0.18, "barrier_standard_error_is": "from these cells' scatter", "chemical_potentials_against_the_elements_eV": {"Al": -0.79, "Ga": -0.45, "As": -0.45, "Ti": -1.37, "Pt": -0.82}, "cells": [{"contact_face": "(001)", "contact_strains_percent": [4.2, 3.4], "area_angstrom2": 64.5, "formula": "Al17As36Ga16Pt34Ti21", "electron_barrier_eV": 0.37, "hole_barrier_eV": 1.37, "interface_energy_J_per_m2": 0.84, "k_mesh": [6, 2, 1], "largest_force_eV_per_angstrom": 0.113, "relaxation_settled": true, "thickest_mixed_layer_angstrom": 0.6, "contact_atoms": 55, "contact_atoms_over_3.6_angstrom_from_the_semiconductors": 34, "structure_from_the_learned_potential": {"lattice_angstrom": [[4.015, 4.015, 0.0], [-8.029, 8.029, 0.0], [-4.093, 3.916, 37.955]], "species": ["Ti", "Pt", "Pt", "Ti", "Pt", "Pt", "Pt", "Pt", "Ti", "Ti", "Ti", "Ti", "Pt", "Pt", "Pt", "Pt", "As", "As", "As", "As", "Al", "Al", "Al", "Al", "As", "As", "As", "As", "Ga", "Ga", "Ga", "Ga", "As", "As", "As", "As", "Al", "Al", "Al", "Al", "As", "As", "As", "As", "Ga", "Ga", "Ga", "Ga", "As", "As", "As", "As", "Al", "Al", "Al", "Al", "As", "As", "As", "As", "Ga", "Ga", "Ga", "Ga", "As", "As", "As", "As", "Al", "Al", "Al", "Al", "As", "As", "As", "As", "Ga", "Ga", "Ga", "Ga", "As", "As", "As", "As", "Pt", "Pt", "Pt", "Pt", "Ti", "Ti", "Ti", "Al", "Pt", "Pt", "Pt", "Ti", "Pt", "Pt", "Pt", "Ti", "Ti", "Pt", "Pt", "Ti", "Pt", "Pt", "Ti", "Ti", "Ti", "Pt", "Pt", "Pt", "Pt", "Ti", "Pt", "Pt", "Ti", "Pt", "Pt", "Ti", "Pt", "Pt", "Ti", "Ti"], "cartesian_positions_angstrom": [[0.008, 2.011, -15.097], [-0.033, 6.019, -15.031], [-3.96, 10.054, -15.036], [-1.999, 8.036, -14.993], [-1.964, 3.962, -14.985], [-6.047, 8.098, -14.984], [2.017, 4.021, -14.977], [-4.009, 6.026, -14.94], [-6.058, 6.224, -13.17], [-1.956, 5.839, -13.174], [1.708, 5.95, -13.158], [-5.704, 10.127, -13.16], [-0.113, 7.978, -13.034], [-3.896, 8.095, -13.037], [-0.003, 3.52, -12.915], [0.016, 0.502, -12.913], [-2.005, 8.034, -11.462], [-5.976, 8.076, -11.394], [-2.036, 3.983, -11.397], [2.016, 4.02, -11.356], [-2.002, 10.043, -9.941], [-2.004, 6.024, -9.94], [-6.008, 10.043, -9.878], [2.001, 6.028, -9.88], [-4.011, 6.027, -8.552], [0.003, 2.013, -8.521], [-3.99, 10.042, -8.521], [-0.017, 6.03, -8.521], [-4.007, 8.031, -7.089], [-4.019, 4.026, -7.088], [-0.006, 4.021, -7.078], [-4.006, 12.05, -7.077], [-2.006, 8.03, -5.68], [-6.012, 8.03, -5.68], [2.009, 4.015, -5.682], [-2.013, 4.015, -5.68], [-2.007, 6.022, -4.256], [-2.007, 10.037, -4.256], [2.007, 2.007, -4.256], [2.007, 6.022, -4.256], [0.0, 6.022, -2.844], [-4.015, 6.022, -2.844], [-4.015, 10.037, -2.844], [0.0, 2.007, -2.844], [0.0, 8.029, -1.422], [-4.015, 8.029, -1.422], [0.0, 0.0, -1.422], [0.0, 4.015, -1.422], [-2.007, 8.029, 0.0], [-6.022, 8.029, 0.0], [2.007, 4.015, 0.0], [-2.007, 4.015, 0.0], [-2.007, 6.022, 1.411], [-2.007, 10.037, 1.411], [2.007, 2.007, 1.411], [2.007, 6.022, 1.411], [0.0, 6.022, 2.822], [-4.015, 6.022, 2.822], [-4.015, 10.037, 2.822], [0.0, 2.007, 2.822], [0.0, 8.029, 4.245], [-4.015, 8.029, 4.245], [0.0, 0.0, 4.245], [0.0, 4.015, 4.245], [-2.008, 8.024, 5.685], [-6.022, 8.031, 5.683], [2.009, 4.01, 5.682], [-2.007, 4.005, 5.682], [-2.007, 10.038, 7.07], [-2.011, 6.01, 7.073], [-1.991, 1.999, 7.081], [1.992, 2.008, 7.083], [0.006, 5.987, 8.489], [-4.021, 10.06, 8.495], [-4.021, 6.007, 8.514], [0.0, 2.0, 8.552], [-4.021, 8.045, 9.852], [0.012, 7.986, 9.873], [0.006, 4.018, 9.948], [3.99, 4.001, 9.953], [-2.026, 8.005, 11.364], [-2.043, 4.042, 11.41], [-5.988, 8.035, 11.404], [2.0, 4.033, 11.493], [-5.617, 5.983, 12.913], [-2.529, 6.025, 12.959], [1.964, 5.96, 13.024], [1.932, 2.109, 13.045], [-0.097, 7.66, 13.136], [-3.996, 8.294, 13.159], [-7.875, 7.876, 13.149], [-0.298, 3.749, 13.422], [-0.087, 5.825, 14.96], [-2.051, 7.966, 14.98], [-6.003, 7.9, 14.991], [1.966, 3.964, 14.985], [-4.081, 10.005, 15.043], [-2.222, 3.952, 15.056], [-0.032, 1.791, 15.062], [-4.078, 5.949, 15.095], [-1.742, 5.956, 17.016], [-4.058, 7.651, 17.02], [0.265, 3.886, 16.981], [-6.085, 9.636, 16.995], [3.597, 3.928, 17.033], [-4.121, 4.225, 17.036], [-2.085, 2.222, 17.0], [-2.381, 9.952, 17.04], [1.924, 3.914, 18.998], [-2.082, 7.935, 18.99], [-0.018, 5.888, 18.979], [-0.074, 1.92, 18.986], [-6.074, 7.926, 18.99], [-4.077, 5.935, 18.982], [-4.121, 9.985, 19.004], [-2.082, 3.944, 18.975], [-7.78, 7.958, 20.98], [1.974, 5.597, 20.977], [-5.804, 5.915, 20.948], [-0.069, 7.638, 20.925], [-2.358, 5.944, 20.948], [1.897, 2.24, 20.984], [-4.078, 8.239, 20.938], [-0.392, 3.906, 20.983]]}, "structure_relaxed_in_r2scan": {"lattice_angstrom": [[4.015, 4.015, 0.0], [-8.029, 8.029, 0.0], [-4.093, 3.92, 37.895]], "species": ["Ti", "Pt", "Pt", "Ti", "Pt", "Pt", "Pt", "Pt", "Ti", "Ti", "Ti", "Ti", "Pt", "Pt", "Pt", "Pt", "As", "As", "As", "As", "Al", "Al", "Al", "Al", "As", "As", "As", "As", "Ga", "Ga", "Ga", "Ga", "As", "As", "As", "As", "Al", "Al", "Al", "Al", "As", "As", "As", "As", "Ga", "Ga", "Ga", "Ga", "As", "As", "As", "As", "Al", "Al", "Al", "Al", "As", "As", "As", "As", "Ga", "Ga", "Ga", "Ga", "As", "As", "As", "As", "Al", "Al", "Al", "Al", "As", "As", "As", "As", "Ga", "Ga", "Ga", "Ga", "As", "As", "As", "As", "Pt", "Pt", "Pt", "Pt", "Ti", "Ti", "Ti", "Al", "Pt", "Pt", "Pt", "Ti", "Pt", "Pt", "Pt", "Ti", "Ti", "Pt", "Pt", "Ti", "Pt", "Pt", "Ti", "Ti", "Ti", "Pt", "Pt", "Pt", "Pt", "Ti", "Pt", "Pt", "Ti", "Pt", "Pt", "Ti", "Pt", "Pt", "Ti", "Ti"], "cartesian_positions_angstrom": [[0.008, 2.012, -15.072], [-0.022, 6.095, -15.028], [-3.979, 9.984, -15.034], [-2.003, 8.036, -14.95], [-1.888, 3.988, -15.005], [-6.132, 8.068, -15.011], [2.012, 4.021, -14.974], [-4.008, 6.027, -14.947], [-6.121, 6.236, -13.171], [-1.902, 5.822, -13.168], [1.732, 5.974, -13.14], [-5.736, 10.097, -13.146], [-0.102, 8.038, -12.986], [-3.896, 8.039, -12.991], [-0.004, 3.529, -12.881], [0.018, 0.504, -12.88], [-2.0, 8.035, -11.439], [-5.981, 8.072, -11.358], [-2.034, 3.981, -11.356], [2.012, 4.019, -11.346], [-2.006, 10.039, -9.951], [-2.002, 6.03, -9.95], [-6.014, 10.046, -9.888], [2.005, 6.02, -9.887], [-4.012, 6.025, -8.547], [0.003, 2.01, -8.505], [-3.996, 10.037, -8.514], [-0.014, 6.029, -8.514], [-4.01, 8.024, -7.104], [-4.016, 4.027, -7.103], [-0.004, 4.023, -7.089], [-4.006, 12.042, -7.089], [-2.006, 8.03, -5.673], [-6.014, 8.029, -5.67], [2.009, 4.015, -5.671], [-2.012, 4.016, -5.67], [-2.007, 6.022, -4.256], [-2.007, 10.037, -4.256], [2.007, 2.007, -4.256], [2.007, 6.022, -4.256], [0.0, 6.022, -2.844], [-4.015, 6.022, -2.844], [-4.015, 10.037, -2.844], [0.0, 2.007, -2.844], [0.0, 8.029, -1.422], [-4.015, 8.029, -1.422], [0.0, 0.0, -1.422], [0.0, 4.015, -1.422], [-2.007, 8.029, 0.0], [-6.022, 8.029, 0.0], [2.007, 4.015, 0.0], [-2.007, 4.015, 0.0], [-2.007, 6.022, 1.411], [-2.007, 10.037, 1.411], [2.007, 2.007, 1.411], [2.007, 6.022, 1.411], [0.0, 6.022, 2.822], [-4.015, 6.022, 2.822], [-4.015, 10.037, 2.822], [0.0, 2.007, 2.822], [0.0, 8.029, 4.245], [-4.015, 8.029, 4.245], [0.0, 0.0, 4.245], [0.0, 4.015, 4.245], [-2.006, 8.02, 5.668], [-6.022, 8.029, 5.667], [2.01, 4.01, 5.672], [-2.006, 4.005, 5.67], [-2.005, 10.032, 7.076], [-2.003, 6.009, 7.088], [-1.986, 2.0, 7.098], [1.998, 2.002, 7.095], [0.011, 5.989, 8.49], [-4.008, 10.041, 8.486], [-4.019, 6.003, 8.5], [0.011, 1.996, 8.541], [-4.005, 8.029, 9.87], [0.023, 7.992, 9.892], [0.021, 4.012, 9.961], [3.998, 3.988, 9.951], [-2.014, 8.005, 11.37], [-2.026, 4.05, 11.39], [-5.989, 8.049, 11.372], [2.03, 4.039, 11.474], [-5.656, 5.984, 12.893], [-2.57, 6.024, 12.942], [1.958, 5.968, 12.997], [1.898, 2.124, 13.008], [-0.073, 7.699, 13.145], [-4.042, 8.268, 13.165], [-7.856, 7.856, 13.153], [-0.337, 3.807, 13.473], [-0.026, 5.874, 15.002], [-2.058, 7.946, 15.007], [-6.023, 7.817, 15.028], [1.972, 3.973, 14.937], [-4.124, 9.986, 15.051], [-2.203, 4.05, 15.105], [-0.0, 1.788, 15.058], [-4.101, 5.942, 15.087], [-1.758, 5.968, 16.997], [-4.065, 7.672, 17.014], [0.251, 3.881, 16.955], [-6.113, 9.642, 16.976], [3.606, 3.932, 17.013], [-4.139, 4.204, 17.046], [-2.057, 2.24, 16.988], [-2.39, 9.942, 17.021], [1.916, 3.92, 18.969], [-2.103, 7.952, 18.982], [-0.002, 5.866, 18.95], [-0.08, 1.932, 18.962], [-6.051, 7.909, 18.972], [-4.08, 5.944, 18.973], [-4.147, 10.017, 18.983], [-2.12, 3.968, 18.963], [-7.792, 7.984, 20.94], [1.974, 5.622, 20.943], [-5.829, 5.921, 20.923], [-0.089, 7.628, 20.9], [-2.339, 5.95, 20.918], [1.89, 2.221, 20.946], [-4.077, 8.252, 20.918], [-0.394, 3.88, 20.94]]}}, {"contact_face": "(110)", "contact_strains_percent": [-1.8, -2.3], "area_angstrom2": 96.7, "formula": "Al27As50Ga24Pt60Ti31", "electron_barrier_eV": 0.73, "hole_barrier_eV": 1.01, "interface_energy_J_per_m2": 1.04, "rough_electron_barriers_at_the_semiconductors_upper_and_lower_faces_from_the_field_in_its_middle_eV": [0.91, 0.54], "k_mesh": [4, 2, 1], "largest_force_eV_per_angstrom": 0.058, "relaxation_settled": true, "thickest_mixed_layer_angstrom": 0.8, "contact_atoms": 91, "contact_atoms_over_3.6_angstrom_from_the_semiconductors": 58, "structure_from_the_learned_potential": {"lattice_angstrom": [[8.029, 0.0, 0.0], [0.0, 12.044, 0.0], [4.028, -4.885, 38.005]], "species": ["Pt", "Pt", "Pt", "Pt", "Pt", "Pt", "Ti", "Ti", "Pt", "Pt", "Pt", "Pt", "Ti", "Ti", "Pt", "Pt", "Pt", "Pt", "Pt", "Pt", "Ti", "Ti", "Pt", "Pt", "As", "As", "Al", "Al", "Al", "Al", "Al", "Al", "As", "As", "As", "As", "As", "As", "Ga", "Ga", "Ga", "Ga", "Ga", "Ga", "As", "As", "As", "As", "As", "As", "Al", "Al", "Al", "Al", "Al", "Al", "As", "As", "As", "As", "As", "As", "Ga", "Ga", "Ga", "Ga", "Ga", "Ga", "As", "As", "As", "As", "As", "As", "Al", "Al", "Al", "Al", "Al", "Al", "As", "As", "As", "As", "As", "As", "Ga", "Ga", "Ga", "Ga", "Ga", "Ga", "As", "As", "As", "As", "As", "As", "Al", "Al", "Al", "Al", "Al", "Al", "As", "As", "As", "As", "As", "As", "Ga", "Ga", "Ga", "Ga", "Ga", "Ga", "As", "As", "As", "As", "As", "Al", "As", "Al", "Pt", "Pt", "Pt", "Ti", "Al", "Pt", "Pt", "Pt", "Pt", "Pt", "Ti", "Ti", "Pt", "Pt", "Pt", "Pt", "Ti", "Ti", "Pt", "Pt", "Pt", "Pt", "Pt", "Pt", "Ti", "Ti", "Pt", "Pt", "Ti", "Ti", "Ti", "Ti", "Pt", "Pt", "Ti", "Ti", "Pt", "Pt", "Pt", "Pt", "Pt", "Pt", "Ti", "Ti", "Pt", "Pt", "Pt", "Pt", "Ti", "Ti", "Pt", "Pt", "Pt", "Pt", "Pt", "Pt", "Ti", "Ti", "Pt", "Pt", "Ti", "Ti", "Ti", "Ti", "Pt", "Pt", "Ti", "Ti"], "cartesian_positions_angstrom": [[2.024, 5.434, -14.559], [6.005, 5.434, -14.559], [1.992, 11.432, -14.474], [6.032, 11.426, -14.483], [8.027, 7.296, -14.145], [4.013, 1.235, -14.142], [8.028, 1.053, -13.563], [4.016, 7.241, -13.514], [6.042, 2.882, -13.319], [1.985, 2.882, -13.317], [2.007, 8.974, -13.181], [6.022, 8.976, -13.171], [8.031, 4.782, -12.923], [4.013, 10.819, -12.802], [4.015, 4.77, -12.611], [0.004, 10.694, -12.294], [1.862, 6.542, -12.028], [6.167, 6.542, -12.025], [5.913, 0.434, -11.89], [2.115, 0.439, -11.885], [4.015, 2.25, -11.584], [0.0, 8.22, -11.496], [8.03, 2.616, -11.258], [4.01, 8.794, -11.173], [2.081, 4.142, -10.99], [5.952, 4.143, -10.99], [5.984, 10.355, -10.553], [2.045, 10.359, -10.543], [6.115, 1.547, -9.806], [1.916, 1.548, -9.8], [2.015, 6.323, -9.676], [6.014, 6.318, -9.672], [8.03, 9.9, -8.912], [4.015, 10.037, -8.769], [4.016, 2.042, -8.568], [8.029, 1.951, -8.361], [0.001, 6.088, -8.34], [4.014, 6.136, -8.343], [4.019, 11.982, -7.21], [8.032, 11.823, -7.162], [4.016, 4.04, -7.087], [8.033, 8.161, -7.066], [4.017, 8.223, -7.069], [0.001, 4.038, -7.0], [6.017, -0.045, -5.736], [6.004, 4.005, -5.657], [6.024, 8.074, -5.66], [2.019, -0.044, -5.736], [2.028, 4.005, -5.658], [2.012, 8.074, -5.659], [6.022, 10.037, -4.256], [6.022, 2.007, -4.256], [6.022, 6.022, -4.256], [2.007, 10.037, -4.256], [2.007, 2.007, -4.256], [2.007, 6.022, -4.256], [0.0, 10.037, -2.844], [0.0, 2.007, -2.844], [0.0, 6.022, -2.844], [4.015, 10.037, -2.844], [4.015, 2.007, -2.844], [4.015, 6.022, -2.844], [0.0, 0.0, -1.422], [8.029, 4.015, -1.422], [8.029, 8.029, -1.422], [4.015, 12.044, -1.422], [4.015, 4.015, -1.422], [4.015, 8.029, -1.422], [6.022, 0.0, 0.0], [6.022, 4.015, 0.0], [6.022, 8.029, 0.0], [2.007, 0.0, 0.0], [2.007, 4.015, 0.0], [2.007, 8.029, 0.0], [6.022, 10.037, 1.411], [6.022, 2.007, 1.411], [6.022, 6.022, 1.411], [2.007, 10.037, 1.411], [2.007, 2.007, 1.411], [2.007, 6.022, 1.411], [0.0, 10.037, 2.822], [0.0, 2.007, 2.822], [0.0, 6.022, 2.822], [4.015, 10.037, 2.822], [4.015, 2.007, 2.822], [4.015, 6.022, 2.822], [0.0, 0.0, 4.245], [8.029, 4.015, 4.245], [8.029, 8.029, 4.245], [4.015, 12.044, 4.245], [4.015, 4.015, 4.245], [4.015, 8.029, 4.245], [6.027, 0.015, 5.664], [6.024, 4.003, 5.654], [6.024, 8.029, 5.684], [2.003, -0.01, 5.705], [2.006, 3.995, 5.64], [2.004, 8.034, 5.712], [1.981, 5.969, 7.058], [6.013, 10.062, 7.062], [5.998, 5.996, 7.062], [2.005, 2.027, 7.081], [6.049, 2.014, 7.079], [2.008, 10.044, 7.155], [3.978, 5.93, 8.445], [4.027, 2.03, 8.462], [8.007, 5.885, 8.471], [7.969, 10.029, 8.546], [0.018, 2.076, 8.532], [4.063, 10.034, 8.572], [7.898, 7.898, 9.827], [4.023, 7.919, 9.871], [4.398, 3.982, 9.926], [8.024, 0.045, 9.922], [4.186, 0.065, 9.917], [7.729, 4.008, 10.115], [1.924, 8.18, 11.106], [5.931, 7.127, 11.213], [6.088, 1.118, 11.256], [2.09, 0.527, 11.304], [2.547, 4.063, 11.85], [5.866, 4.416, 12.038], [5.958, 10.133, 12.303], [2.028, 10.257, 12.428], [7.961, 11.72, 12.571], [0.186, 3.956, 12.59], [3.987, 5.882, 12.821], [4.153, 0.229, 12.948], [0.027, 6.274, 13.271], [2.202, 2.014, 13.328], [5.976, 2.19, 13.442], [6.122, 7.954, 13.494], [1.886, 7.917, 13.516], [4.013, 9.806, 13.926], [4.014, 3.723, 14.296], [8.0, 9.672, 14.393], [1.92, 11.637, 14.655], [6.056, 5.47, 14.716], [6.106, 11.642, 14.68], [2.012, 5.502, 14.808], [0.027, 1.507, 14.965], [4.023, 7.358, 15.081], [4.026, 1.177, 15.55], [8.029, 7.228, 15.717], [2.001, 3.024, 15.908], [2.051, 9.087, 15.972], [5.989, 9.082, 15.99], [6.025, 3.051, 16.006], [8.038, 4.574, 16.458], [4.02, 10.649, 16.473], [8.044, 11.203, 16.654], [4.04, 5.125, 16.682], [6.041, 6.653, 17.229], [2.051, 0.641, 17.182], [2.003, 6.649, 17.226], [6.006, 0.644, 17.183], [4.02, 8.159, 17.772], [8.051, 2.118, 17.726], [4.028, 2.698, 17.977], [8.041, 8.756, 17.952], [6.019, 4.263, 18.484], [2.018, 10.296, 18.444], [2.021, 4.244, 18.443], [6.041, 10.299, 18.453], [8.041, 6.12, 18.803], [4.029, 0.121, 18.805], [4.025, 5.911, 19.411], [8.042, 11.956, 19.396], [2.045, 7.809, 19.732], [6.063, 1.792, 19.726], [1.997, 1.788, 19.725], [6.005, 7.807, 19.728], [8.044, 3.683, 20.065], [4.026, 9.699, 20.057], [4.029, 3.468, 20.676], [8.04, 9.482, 20.639], [2.006, 5.328, 21.01], [6.019, 11.355, 20.988], [6.041, 5.336, 21.031], [2.035, 11.351, 20.986], [8.043, 6.885, 21.503], [4.027, 0.878, 21.501], [8.044, 1.474, 21.694], [4.027, 7.446, 21.728], [6.056, 8.94, 22.246], [2.036, 2.96, 22.282], [1.997, 8.941, 22.245], [6.019, 2.96, 22.282], [4.028, 10.474, 22.773], [8.044, 4.475, 22.833], [4.027, 5.009, 23.058], [8.041, 11.029, 22.901]]}, "structure_relaxed_in_r2scan": {"lattice_angstrom": [[8.029, 0.0, 0.0], [0.0, 12.044, 0.0], [4.03, -4.848, 37.958]], "species": ["Pt", "Pt", "Pt", "Pt", "Pt", "Pt", "Ti", "Ti", "Pt", "Pt", "Pt", "Pt", "Ti", "Ti", "Pt", "Pt", "Pt", "Pt", "Pt", "Pt", "Ti", "Ti", "Pt", "Pt", "As", "As", "Al", "Al", "Al", "Al", "Al", "Al", "As", "As", "As", "As", "As", "As", "Ga", "Ga", "Ga", "Ga", "Ga", "Ga", "As", "As", "As", "As", "As", "As", "Al", "Al", "Al", "Al", "Al", "Al", "As", "As", "As", "As", "As", "As", "Ga", "Ga", "Ga", "Ga", "Ga", "Ga", "As", "As", "As", "As", "As", "As", "Al", "Al", "Al", "Al", "Al", "Al", "As", "As", "As", "As", "As", "As", "Ga", "Ga", "Ga", "Ga", "Ga", "Ga", "As", "As", "As", "As", "As", "As", "Al", "Al", "Al", "Al", "Al", "Al", "As", "As", "As", "As", "As", "As", "Ga", "Ga", "Ga", "Ga", "Ga", "Ga", "As", "As", "As", "As", "As", "Al", "As", "Al", "Pt", "Pt", "Pt", "Ti", "Al", "Pt", "Pt", "Pt", "Pt", "Pt", "Ti", "Ti", "Pt", "Pt", "Pt", "Pt", "Ti", "Ti", "Pt", "Pt", "Pt", "Pt", "Pt", "Pt", "Ti", "Ti", "Pt", "Pt", "Ti", "Ti", "Ti", "Ti", "Pt", "Pt", "Ti", "Ti", "Pt", "Pt", "Pt", "Pt", "Pt", "Pt", "Ti", "Ti", "Pt", "Pt", "Pt", "Pt", "Ti", "Ti", "Pt", "Pt", "Pt", "Pt", "Pt", "Pt", "Ti", "Ti", "Pt", "Pt", "Ti", "Ti", "Ti", "Ti", "Pt", "Pt", "Ti", "Ti"], "cartesian_positions_angstrom": [[2.033, 5.474, -14.563], [5.997, 5.469, -14.566], [1.977, 11.461, -14.469], [6.045, 11.456, -14.476], [8.029, 7.3, -14.096], [4.012, 1.236, -14.177], [8.026, 1.094, -13.62], [4.013, 7.266, -13.478], [6.008, 2.92, -13.374], [2.019, 2.923, -13.375], [2.014, 9.009, -13.189], [6.013, 9.006, -13.192], [8.029, 4.774, -12.913], [4.014, 10.893, -12.774], [4.014, 4.794, -12.603], [-0.002, 10.722, -12.3], [1.869, 6.59, -12.023], [6.159, 6.587, -12.025], [5.946, 0.481, -11.877], [2.079, 0.482, -11.875], [4.013, 2.166, -11.606], [-0.002, 8.275, -11.487], [8.028, 2.482, -11.358], [4.016, 8.797, -11.16], [2.028, 4.146, -11.077], [6.0, 4.146, -11.077], [5.971, 10.384, -10.586], [2.058, 10.384, -10.587], [6.157, 1.616, -9.792], [1.87, 1.618, -9.79], [2.027, 6.349, -9.686], [5.999, 6.351, -9.687], [8.029, 9.903, -8.929], [4.014, 10.028, -8.774], [4.014, 2.028, -8.572], [8.028, 1.962, -8.293], [-0.002, 6.069, -8.359], [4.014, 6.105, -8.339], [4.014, 11.976, -7.223], [8.029, 11.823, -7.145], [4.014, 4.013, -7.089], [8.029, 8.156, -7.097], [4.014, 8.207, -7.083], [-0.001, 4.044, -6.978], [6.004, -0.044, -5.727], [5.995, 4.008, -5.646], [6.025, 8.067, -5.668], [2.025, -0.044, -5.727], [2.033, 4.008, -5.646], [2.004, 8.067, -5.668], [6.022, 10.037, -4.256], [6.022, 2.007, -4.256], [6.022, 6.022, -4.256], [2.007, 10.037, -4.256], [2.007, 2.007, -4.256], [2.007, 6.022, -4.256], [0.0, 10.037, -2.844], [0.0, 2.007, -2.844], [0.0, 6.022, -2.844], [4.015, 10.037, -2.844], [4.015, 2.007, -2.844], [4.015, 6.022, -2.844], [0.0, 0.0, -1.422], [8.029, 4.015, -1.422], [8.029, 8.029, -1.422], [4.015, 12.044, -1.422], [4.015, 4.015, -1.422], [4.015, 8.029, -1.422], [6.022, 0.0, 0.0], [6.022, 4.015, 0.0], [6.022, 8.029, 0.0], [2.007, 0.0, 0.0], [2.007, 4.015, 0.0], [2.007, 8.029, 0.0], [6.022, 10.037, 1.411], [6.022, 2.007, 1.411], [6.022, 6.022, 1.411], [2.007, 10.037, 1.411], [2.007, 2.007, 1.411], [2.007, 6.022, 1.411], [0.0, 10.037, 2.822], [0.0, 2.007, 2.822], [0.0, 6.022, 2.822], [4.015, 10.037, 2.822], [4.015, 2.007, 2.822], [4.015, 6.022, 2.822], [0.0, 0.0, 4.245], [8.029, 4.015, 4.245], [8.029, 8.029, 4.245], [4.015, 12.044, 4.245], [4.015, 4.015, 4.245], [4.015, 8.029, 4.245], [6.027, 0.016, 5.658], [6.026, 4.008, 5.647], [6.022, 8.027, 5.679], [2.002, -0.018, 5.692], [2.004, 3.998, 5.633], [2.005, 8.031, 5.701], [1.998, 5.97, 7.069], [6.009, 10.063, 7.073], [6.011, 5.996, 7.082], [1.991, 2.022, 7.079], [6.053, 2.016, 7.088], [2.011, 10.038, 7.164], [3.991, 5.927, 8.459], [4.015, 2.043, 8.443], [8.028, 5.882, 8.485], [7.97, 10.022, 8.541], [0.019, 2.06, 8.559], [4.063, 10.033, 8.592], [7.925, 7.905, 9.847], [4.072, 7.906, 9.904], [4.348, 3.972, 9.988], [7.972, 0.008, 9.947], [4.142, 0.083, 9.914], [7.759, 4.013, 10.157], [1.963, 8.221, 11.099], [5.981, 7.06, 11.218], [6.019, 1.182, 11.223], [2.061, 0.593, 11.327], [2.55, 4.086, 11.948], [5.851, 4.396, 12.057], [5.991, 10.11, 12.332], [2.041, 10.266, 12.418], [7.978, 11.711, 12.549], [0.161, 3.903, 12.635], [4.003, 5.939, 12.842], [4.133, 0.254, 12.992], [0.02, 6.23, 13.318], [2.157, 2.003, 13.411], [5.978, 2.159, 13.457], [6.096, 7.914, 13.511], [1.861, 7.912, 13.518], [4.016, 9.785, 13.904], [4.022, 3.708, 14.291], [8.007, 9.639, 14.343], [1.953, 11.622, 14.702], [6.031, 5.462, 14.77], [6.121, 11.61, 14.697], [2.021, 5.466, 14.822], [0.027, 1.45, 14.962], [3.996, 7.355, 15.072], [4.051, 1.189, 15.547], [8.038, 7.208, 15.737], [2.023, 3.005, 15.954], [2.03, 9.077, 15.996], [6.01, 9.061, 16.006], [6.043, 3.034, 16.0], [8.045, 4.582, 16.446], [4.023, 10.664, 16.433], [8.048, 11.149, 16.635], [4.03, 5.069, 16.681], [6.011, 6.651, 17.212], [2.032, 0.646, 17.182], [2.027, 6.65, 17.219], [6.041, 0.646, 17.178], [4.02, 8.223, 17.765], [8.051, 2.175, 17.738], [4.037, 2.696, 17.985], [8.043, 8.75, 17.946], [6.037, 4.299, 18.463], [2.035, 10.338, 18.421], [2.017, 4.281, 18.44], [6.03, 10.335, 18.428], [8.042, 6.138, 18.805], [4.036, 0.138, 18.823], [4.026, 5.938, 19.38], [8.043, 11.989, 19.361], [2.041, 7.824, 19.703], [6.064, 1.815, 19.711], [2.003, 1.81, 19.709], [6.01, 7.823, 19.705], [8.044, 3.695, 20.059], [4.029, 9.713, 20.038], [4.029, 3.491, 20.635], [8.042, 9.512, 20.577], [2.022, 5.336, 21.0], [6.034, 11.374, 20.967], [6.024, 5.343, 21.015], [2.025, 11.372, 20.963], [8.042, 6.915, 21.461], [4.028, 0.934, 21.472], [8.046, 1.466, 21.654], [4.026, 7.434, 21.672], [6.043, 8.975, 22.177], [2.018, 3.002, 22.251], [2.012, 8.976, 22.177], [6.039, 3.002, 22.25], [4.028, 10.542, 22.728], [8.043, 4.562, 22.819], [4.028, 5.031, 23.029], [8.042, 11.047, 22.875]]}}], "notes_on_the_results": {"notes": ["in cell 1 the two interfaces together are rich in the semiconductor's anions, as the search could choose among a face's endings and add atoms; a real contact with fewer to draw on could have another barrier", "the search could add or remove atoms at the chemical potentials given, as if from a reservoir, and the interface energy includes what that gained; had the two crystals been their only source, with pure elements left over or the alloy's proportions shifted, the same cells would give 1.38 J/m², or less if those elements reacted in turn", "along (001) this ordered alloy is a stack of pure planes, and the search tried only three of each face's four endings, so which parent compound's layer meets the contact, and a surplus of up to a plane, may come from that limit or from only a slight preference"]}, "run_times": ["structure search with the learned potential PET-MAD, 4 runs (124 to 192 atoms): 439 to 1,037 s each on 16 vCPUs (AMD EPYC, Intel Xeon).", "r²SCAN relaxation in our DFT code, 2 runs (124 to 192 atoms): 201 to 379 s each on 16 vCPUs (AMD EPYC, Intel Xeon).", "r²SCAN single point in our DFT code (124 atoms): 537 s on 16 vCPUs (AMD EPYC).", "r²SCAN single point in our DFT code (192 atoms): 186 s on 60 vCPUs (AMD EPYC)."]}